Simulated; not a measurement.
{"formula": "Sc8Ag2In", "space_group": "C2/m", "property": "altermagnetism and spin splitting", "method": {"name": "r²SCAN", "program": "dft", "known_error": "Its classing of a given order agreed with a second analysis for all 137 antiferromagnets in our tests, so it is as sure as the calculated order and structure."}, "caution": "The crystal's structure or ground state is in some doubt; see the notes after the results.", "structure": {"cell": {"a": 15.74, "b": 4.728, "c": 7.425, "beta": 115.07}, "sites": [["Sc", "4i", 0.0979, 0, 0.467], ["Sc", "4i", 0.1832, 0, 0.9589], ["Sc", "4i", 0.3309, 0, 0.754], ["Sc", "4i", 0.4539, 0, 0.2549], ["Ag", "4i", 0.3038, 0, 0.3551], ["In", "2a", 0, 0, 0]], "relaxed_in": "r²SCAN", "starting_structure": "a calculated one from the Alexandria database"}, "values": {"is_altermagnet": false, "largest_spin_moment_within_a_sphere_μB": 0.23}, "ground_state": {"method": "r²SCAN", "program": "dft", "energy_above_hull_meV_per_atom": 58, "magnetic_order": "antiferromagnetic", "kind_of_order_is_decided_in_this_method": false}, "notes_on_the_results": {"notes": ["In the calculated order, spins are parallel out to 3.33 Å, and opposed in all of the Sc1–Sc3 pairs at 3.37 Å and in none of the Sc3–Sc4 pairs at 3.39 Å. An element's sites are numbered as they come in the structure. The real crystal's pattern can be another.", "It isn't an altermagnet, since a translation takes one spin's atoms to the other's, which makes the two spins' bands the same at every k-point. None of the orders that were searched is one.", "The remaining notes are on the crystal's structure and ground state.", "The magnetic order is undecided, since the lowest states are too close to rank with confidence. DFT often gives a metal weak moments that the real one lacks, so this one's may not be real."]}}